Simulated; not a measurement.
{"formula": "CaBiO3", "space_group": "R3", "property": "surface energy and band edges", "of": {"face": "(0 0 0 1)", "terminations": ["Bi, with 3 O at 0.97 Å beneath it as cut", "Ca, with 3 O at 0.76 Å beneath it as cut"]}, "method": {"name": "r²SCAN on a slab, with HSE06 for the band edges that are marked so", "program": "dft", "known_error": "We haven't tested such a face's values against measurement."}, "notes": ["The surface stress is rough: in our test on one face of a metal, it went from 0.8 to 1.9 N/m with the mesh and the thickness.", "The cut breaks 10.0 Bi–O (2.17 Å) and 10.0 Ca–O (2.45 Å) bonds per nm², for the two new faces together.", "The slab's two sides differ, so its energy and stress are their means, and any pair of numbers is in the order of the terminations.", "The slab is bare and stoichiometric. A learned potential (PET-OMat) chose its cut and starting positions, from which r²SCAN relaxed it, with its middle held. A reconstruction may have been missed.", "The remaining notes are on the crystal's structure and ground state.", "The gap in r²SCAN is typically 20 to 30% too narrow, by our tests."], "caution": "Some of these results are doubtful; see the notes after them.", "values": {"mean_surface_energy_J_per_m2": 0.95, "ionisation_energy_eV": null, "electron_affinity_eV": null, "mean_tensile_surface_stress_averaged_over_directions_N_per_m": 0.5, "outer_atoms_move_out_from_slab_middle_A": [{"Bi": -0.01}, {"Ca": -0.46}]}, "structure": {"cell": {"a": 5.881, "c": 14.836}, "sites": [["Ca", "3a", 0, 0, 0], ["Ca", "3a", 0, 0, 0.2218], ["Bi", "3a", 0, 0, 0.5028], ["Bi", "3a", 0, 0, 0.7159], ["O", "9b", 0.0677, 0.3403, 0.7813], ["O", "9b", 0.0711, 0.6801, 0.2821]], "relaxed_in": "r²SCAN", "starting_structure": "a calculated one from the Open Quantum Materials Database", "slab": {"atoms": 50, "thickness_A": 24.7, "surface_cell": {"a": 5.88, "b": 5.88, "gamma": 120.0}}}, "ground_state": {"method": "r²SCAN", "program": "dft", "energy_above_hull_meV_per_atom": 0, "magnetic_order": "none"}, "notes_on_the_results": {"notes": ["Once relaxed, the slab seems to have an electric field inside, which tilts its levels from one face to the other. So its levels are unreliable, and aren't given as values.", "The slab has no gap, because its faces have states of their own or charge passes between them. Moments or a larger reconstruction could open a gap and lower the energy.", "The values leave out spin–orbit coupling, which takes the crystal's gap from 2.26 to 2.23 eV, and can move both band edges.", "Another cut of this face, which the learned potential puts about as low or lower, wasn't calculated to the end or failed a check."]}, "run_times": {"this_property": ["The learned potential PET-OMat, first guess at the structure, which DFT may not use (10 atoms): 7 s on 4 vCPUs (AMD EPYC).", "The learned potential PET-OMat, screening and relaxations of candidate slabs, 5 runs (at most 128 atoms): from 78 s (1 face) to 8.1 min (15 faces) on 16 vCPUs (AMD EPYC), summing to 16 min.", "r²SCAN single point, 27 runs: from 12 s (20 atoms, 72 k-points) to 9.2 min (100 atoms, 60 k-points, cell with vacuum) on 16 vCPUs (AMD EPYC), summing to 56 min.", "r²SCAN single point, 8 runs: from 12 s (10 atoms, 96 k-points) to 33 s (20 atoms, 40 k-points) on 4 vCPUs, summing to 2.9 min.", "r²SCAN relaxation in a fixed cell, 3 runs (cell with vacuum): from 14 s (30 atoms, 9 k-points, 7 steps) to 74 s (50 atoms, 49 k-points, 9 steps) on 16 vCPUs (AMD EPYC), summing to 1.9 min.", "HSE06 single point with band energies (10 atoms, 4×4×4 k-mesh, bands at 3 k-points): 22 s on 16 vCPUs (AMD EPYC).", "r²SCAN single point with band energies (10 atoms, 4×4×4 k-mesh, bands at 1 k-point): 6 s on 4 vCPUs (AMD EPYC).", "HSE06 single point (30 atoms, 16 k-points, cell with vacuum): 64 s on 16 vCPUs (AMD EPYC).", "Together these used 20 vCPU-hours.", "These runs were for 9 cuts of its faces together."]}}